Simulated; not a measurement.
{"formula": "Sc6Ru5Al7", "space_group": "P6_3/mcm", "property": "Mössbauer parameters", "of": {"nucleus": "99Ru"}, "method": {"name": "r²SCAN", "program": "dft", "known_error": "In our tests its isomer shifts missed 11 measured ones by 0.06 mm/s on average, of a range of 1.9."}, "notes": ["The parameters are for atoms at rest. Velocities are for the γ ray of 89.4 keV. The coupling is eQVzz, for the excited level's tabulated quadrupole moment Q of +231 mb (Stone, IAEA, INDC(NDS)-0833, 2021). A site's number counts its element's sites in the structure's order.", "The hyperfine field rests on the calculated magnetic order, leaves out its orbital and dipolar parts, which can be as large, and isn't given as a value. In our tests on two oxides, with parallel spins, it was 0.9 and 2.9 times the measured one.", "The isomer shift is against Ru metal, from the density at the nucleus by a straight line that is fitted to the measured shifts of 11 sites. Four of those are complex ions, which we calculated in salts of our own choice. We haven't compared this nucleus's calculated couplings with measured ones."], "caution": "Some of these results are doubtful; see the notes after them.", "structure": {"cell": {"a": 9.212, "c": 8.201}, "sites": [["Sc", "12k", 0.3242, 0, 0.0523], ["Ru", "4d", "1/3", "2/3", 0], ["Ru", "6g", 0.8265, 0, 0.25], ["Al", "2b", 0, 0, 0], ["Al", "12j", 0.1727, 0.6814, 0.25]], "relaxed_in": "r²SCAN", "starting_structure": "a guess, made by putting other elements into another crystal's structure, and relaxing or resizing it with learned potentials"}, "values": {"sites": {"Ru1": {"isomer_shift_mm_per_s": -0.15, "quadrupole_coupling_mm_per_s": 0.1, "Vzz_1e21_V_per_m2": 1.28, "asymmetry": 0, "Vzz_axis": "along c", "contact_hyperfine_field_T": null}, "Ru2": {"isomer_shift_mm_per_s": -0.06, "quadrupole_coupling_mm_per_s": 0.62, "Vzz_1e21_V_per_m2": 8.04, "asymmetry": 0.38, "Vzz_axis": "along c", "contact_hyperfine_field_T": null}}, "mean_isomer_shift_mm_per_s": -0.09}, "ground_state": {"method": "r²SCAN", "program": "dft", "energy_above_hull_meV_per_atom": 0, "magnetic_order": "ferromagnetic", "kind_of_order_is_decided_in_this_method": false}, "notes_on_the_results": {"notes": ["The run for the nuclei lost most of the crystal's weak moments, so its values aren't those of the magnetic state.", "At Ru1, a coarser mesh of k-points changes the quadrupole coupling by 0.01 mm/s.", "At Ru1 the calculation gives a contact hyperfine field of zero.", "At Ru2 the calculation gives a contact hyperfine field of zero.", "By Löwdin's projections, Ru1's d orbitals hold 7.63 electrons, and dxy + dx²−y² − (dxz + dyz)/2 − dz² is −0.04, with z along the axis of Vzz; Ru2's d orbitals hold 7.56 electrons, and dxy + dx²−y² − (dxz + dyz)/2 − dz² is −0.10, with z along the axis of Vzz. These counts move charge from anions to cations, so they compare only between sites with like neighbours, and to about 0.03 electron. A positive imbalance makes Vzz more positive, but uneven p orbitals, which aren't counted, often outweigh it.", "The remaining notes are on the crystal's structure and ground state.", "The magnetic order is undecided, since the lowest states are too close to rank with confidence. DFT often gives a metal weak moments that the real one lacks, so this one's may not be real."]}, "run_times": {"this_property": ["r²SCAN single point with electric field gradients, 2 runs (36 atoms, spin-polarised): 81 s (5×5×5 k-mesh) and 2.6 min (252 k-points) on 16 vCPUs (Intel Xeon).", "r²SCAN single point (36 atoms, 6×6×6 k-mesh, spin-polarised): 3.9 min on 16 vCPUs (Intel Xeon).", "Together these used 2.1 vCPU-hours."]}}